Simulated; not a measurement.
{"formula": "LiNb6Cl19", "space_group": "Pmma", "property": "doping limits", "method": {"name": "r²SCAN+rVV10 supercells of the charged native defects, at one k-point, corrected for their size, and set against HSE06's band edges", "program": "VASP 6.6.1, with our DFT code for the band edges and the permittivity, and pydefect 0.10.1 for the correction", "known_error": "Where two crystals' limits differed by 0.75 eV or more, the one with the lower value had reached the higher measured carrier density in 26 of 26 p-type pairs, mostly against three oxides, and 36 of 47 n-type ones, and in wide gaps the limits can be too hopeful by 0.7 eV or more."}, "notes": ["A limit is the Fermi level at which the first of these native defects costs nothing, and says nothing of whether a dopant dissolves or is shallow. The growth may be as rich in Cl as the element is at 0 K, and isn't limited by the hot gas."], "caution": "The crystal's structure or ground state is in some doubt; see the notes after the results.", "structure": {"cell": {"a": 28.051, "b": 6.772, "c": 6.411}, "sites": [["Li", "2a", 0, 0, 0], ["Nb", "4j", 0.1893, 0.5, 0.2832], ["Nb", "8l", 0.1057, 0.2879, 0.1561], ["Cl", "2f", 0.25, 0.5, 0.5806], ["Cl", "4i", 0.0557, 0, 0.3099], ["Cl", "4i", 0.1534, 0, 0.0119], ["Cl", "4j", 0.0505, 0.5, 0.3373], ["Cl", "4j", 0.1547, 0.5, 0.9345], ["Cl", "4k", 0.25, 0.2619, 0.1356], ["Cl", "8l", 0.0552, 0.2539, 0.8573], ["Cl", "8l", 0.1507, 0.2456, 0.4795]], "relaxed_in": "r²SCAN+rVV10", "starting_structure": "a measured one from the Crystallography Open Database"}, "values": {"host_band_gap_eV": 1.68, "p_type_limit_above_valence_band_eV": null, "n_type_limit_below_conduction_band_eV": -0.18, "growth_for_these_limits": "the best for each doping", "are_only_lower_bounds": true}, "ground_state": {"method": "r²SCAN+rVV10", "program": "our DFT code", "energy_above_hull_meV_per_atom": 0, "magnetic_order": "none"}, "notes_on_the_results": {"notes": ["The limits are from vacancies of Li, Nb and Cl; interstitial Li, Nb and Cl; the antisites Li on Nb, Li on Cl, Nb on Li, Nb on Cl, Cl on Li and Cl on Nb. Of the sites of Cl, only three were calculated. Net charges are in brackets, with any spin. The elements' usual charges are no guide here, so each is taken with its electrons paired at growing charges of both signs, up to one that is too great for it, and beyond 4 only as far as its ions' full charges lead. One that involves only Li keeps its usual charge, though. Unpaired electrons are tried where one of those states has a level for them. A listed state needn't be the defect's stable one anywhere in the gap, and at a high charge may include carriers that the host traps beside it. A defect that rebuilds its bonds in a way that wasn't calculated may cost less, which would make a limit too hopeful. The supercell has 104 atoms, and its images lie 9.3 Å apart. There, at one mean-value k-point, away from Γ, VASP relaxed 185 defect structures with PBEsol, and then, with r²SCAN+rVV10, each defect's best at each charge that it held. A relaxation stops, often at its first step in the second functional, once it is predicted to gain under 4 meV more in the first or 8 meV in the second, and that gain is counted. One that runs out of steps may have up to 50 meV left. The size correction (after Kumagai and Oba) uses a static permittivity of 4.1 to 7.5 by axis.", "Aligned by the mean electrostatic potential, HSE06's valence-band top lies 0.39 eV below r²SCAN+rVV10's, and its conduction-band bottom 0.35 eV above r²SCAN+rVV10's, whose gap is 0.94 eV with the supercell's settings. The chemical potentials are bounded by the crystal's competing phases, calculated in our DFT code with r²SCAN+rVV10 at 0 K. Any lower form of its own formula is ignored.", "p-type limit: not settled, since a calculation gave no energy for interstitial Nb (3+), which might pin first. The structures that did settle put it at −0.25 eV or more, counted from the valence-band top into the gap. Only with the Fermi level at that value would Li on Nb (+, spin 1/2) and Nb on Li (4+) cost nothing. This is with chemical potentials, counted from the elements at 0 K, of −2.80 eV for Li, −2.28 eV for Nb and −1.45 eV for Cl, in equilibrium with solid NbCl₄ from the Materials Project.", "In that growth, with the Fermi level at the valence-band top, the formation energies, in the order in which the donors would pin it, are 0.25 eV for Li on Nb (+, spin 1/2), 1.01 eV for Nb on Li (4+), 0.75 eV for Nb on Li (2+, spin 1), 0.37 eV for interstitial Li (+), 0.69 eV for the Nb vacancy (+, spin 1), 1.06 eV for Nb on Li (+, spin 3/2), 1.39 eV for the Cl vacancy (+), 2.88 eV for Li on Cl (2+), 1.63 eV for interstitial Cl (+), 3.09 eV for Li on Cl (+, spin 1/2), 3.56 eV for Nb on Cl (+, spin 1/2) and 4.41 eV for interstitial Nb (+, spin 1). Where a defect costs more at a greater charge, by these energies it never takes that charge with the Fermi level in the gap. Li on Nb (+, spin 1/2) has 6 Cl at 2.34 to 2.63 Å, where Nb had 6 Cl at 2.39 to 2.56 Å and 2 Nb at 2.87 Å (of which 2 Nb are now 3.48 Å away), and lies 0.5 Å off the site.", "n-type limit: −0.18 eV, counted from the conduction-band bottom into the gap, and so inside the band. Only with the Fermi level there would the Li vacancy (−) and Li on Nb (2−) cost nothing. By HSE06's edges that is too near the edge to tell whether n-type doping is hindered. This is in the growth that favours n-type doping most, with chemical potentials, counted from the elements at 0 K, of −2.57 eV for Li, −1.51 eV for Nb and −1.71 eV for Cl, in equilibrium with solid Nb₃Cl₈ from the Materials Project.", "In that growth, with the Fermi level at the conduction-band bottom, the formation energies, in the order in which the acceptors would pin it, are 0.18 eV for the Li vacancy (−), 0.36 eV for Li on Nb (2−), 1.83 eV for the Nb vacancy (3−), 0.95 eV for the Nb vacancy (−, spin 1), 1.23 eV for interstitial Cl (−), 1.34 eV for Li on Nb (−, spin 1/2), 3.47 eV for Cl on Nb (2−), 2.12 eV for the Cl vacancy (−), 4.99 eV for Cl on Li (2−), 3.09 eV for Cl on Nb (−, spin 1/2), 4.41 eV for Cl on Li (−, spin 1/2) and 6.30 eV for interstitial Nb (−). Where a defect costs more at a greater charge, by these energies it never takes that charge with the Fermi level in the gap. For Nb on Cl (2−) there is only a rough estimate from PBEsol, by which it would pin the Fermi level later. Around the Li vacancy (−), its 6 nearest Cl (at first 2.49 to 2.53 Å away) move by under 0.05 Å on average.", "The Nb vacancy (3+), the Nb vacancy (2+), the Cl vacancy (3+), the Cl vacancy (2+), interstitial Nb (5+), interstitial Nb (2+), interstitial Nb (4+), interstitial Cl (3+), interstitial Cl (2+), Li on Nb (2+), Li on Cl (4+), Li on Cl (3+), Nb on Li (3+), Nb on Cl (2+), Nb on Cl (4+), Nb on Cl (3+), Cl on Li (2+), Cl on Li (+), Cl on Nb (2+) and Cl on Nb (+) are left out, since each doesn't hold that charge here, and takes electrons from the valence band or from distant atoms. The Nb vacancy (5−), the Nb vacancy (2−), the Nb vacancy (4−), the Cl vacancy (3−), the Cl vacancy (2−), interstitial Nb (3−), interstitial Nb (2−), interstitial Cl (3−), interstitial Cl (2−), Li on Nb (4−), Li on Nb (3−), Li on Cl (2−), Li on Cl (−), Nb on Li (2−), Nb on Li (−), Nb on Cl (4−), Nb on Cl (−), Nb on Cl (3−), Cl on Li (4−), Cl on Li (3−), Cl on Nb (4−) and Cl on Nb (3−) are left out, since each doesn't hold that charge here, and gives electrons to the conduction band or to distant atoms. Whether a defect holds a charge was tested only in PBEsol or r²SCAN, so a state that is left out might be held with the Fermi level between r²SCAN's band edge and HSE06's. The n-type limit lies beyond r²SCAN's own band edge, so such a state could pin the Fermi level sooner. A hole or an electron in a wide orbital that is made of a band's own states is taken to move with that band's edge from r²SCAN to HSE06. The formation energies above include that change, which is 0.39 eV for the Nb vacancy (+, spin 1), 0.77 eV for Nb on Li (2+, spin 1), 0.77 eV for Nb on Li (4+), 0.35 eV for Nb on Li (+, spin 3/2), 1.42 eV for the Nb vacancy (3−), 0.71 eV for interstitial Nb (−), 0.71 eV for Li on Nb (−, spin 1/2), 0.71 eV for Cl on Li (2−) and 0.71 eV for Cl on Nb (2−).", "A self-trapped electron in the perfect crystal, which isn't counted here, costs nothing with the Fermi level perhaps 0.17 eV below the conduction-band bottom, so by this method it pins the Fermi level there first.", "The remaining notes are on the crystal's structure and ground state.", "At its size, the gap in r²SCAN+rVV10 is typically 20 to 40% too narrow, by our tests, and can be under half the real one."]}, "run_times": {"this_property": ["Our DFT code, r²SCAN single point, 2 runs (52 atoms): 12 s (12 k-points) and 36 s (32 k-points) on 16 vCPUs (AMD EPYC).", "Our DFT code, r²SCAN single point with band energies, 4 runs (52 atoms): from 22 s (25 k-points, bands at 4 k-points) to 43 s (24 k-points, bands at 62 k-points) on 16 vCPUs, summing to 2.3 min.", "Our DFT code, HSE06 single point with band energies (52 atoms, 9 k-points, bands at 2 k-points): 10 min on 32 vCPUs (Intel Xeon).", "Our DFT code, r²SCAN DFPT Γ-point phonons, permittivity and Born charges with their ground state (52 atoms, 24 k-points, further k-points of its own for the field's response): 15 min on 16 vCPUs (Intel Xeon).", "pydefect, finite-size charge corrections, 217 runs: 2 to 5 s each on 4 vCPUs, summing to 12 min.", "Its runs, timed or not, include those on the perfect crystal, and any on an element, but not those behind its hull of competing phases."]}}